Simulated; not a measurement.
{"formula": "Cs2TlLaBr6", "space_group": "P2_1/c", "property": "orbital make-up of the electronic states", "method": {"name": "r²SCAN+rVV10, with Löwdin's projections of the states", "program": "our DFT code", "known_error": "In our tests on 61 crystals, our DFT code and VASP agreed within 0.05 eV on a centre and 1 point on a share nine times in ten, but another choice of orbitals often changes a share by 10 to 60% of itself, and typically moves a centre by 0.1 eV, or by 0.3 for an early metal's d and 0.7 for a metal's p."}, "notes": ["Our DFT code projects the states on free atoms' orbitals, made orthogonal by Löwdin's method, and our own script averages over energy, so counts and shares are approximate.", "A shell's centre is the mean energy of the middle 80% of its filled states, over all its element's atoms, and its marks are the means around their 10% and 90% points. Its count includes its share of the bonds, so a formally empty shell has one too.", "Energies are from the valence-band top, and states are counted down to −12 eV, or −17 for Cs 5p, Tl 6s, Tl 6p, La 5d and Br 4p. A shell may have gaps between its marks, so its centre is a mean and needn't be a level. Weight in a distant band can pull a mark far out, and the centre too.", "The shares of the highest filled and the lowest empty state are means over any states that are degenerate with them. Those within 0.3 eV can differ, since a flatter band nearby can outweigh that state.", "The rest of the states lies in shells that aren't named, such as most elements' outer s, or in no orbital, as between the atoms. Most metals' empty p shells aren't projected on, so their neighbours' counts and shares take in part of that weight.", "The empty d shell of Cs isn't projected on, so the other atoms' shares take in part of that weight.", "The d shell of La is wide enough to take in part of the neighbours' states, so its weight in the filled states can be too high.", "The f shell of La is empty in the free atom, so its count is mixed in from other states, and its weight in the filled states depends much on the projection.", "r²SCAN puts the empty f levels of La too low, so their share of the lowest empty states can be too high.", "These states are calculated without spin–orbit coupling, which would split Br 4p, Cs 5p and Tl 6p.", "The remaining notes are on the crystal's structure and ground state.", "Without spin–orbit coupling, the gap in r²SCAN+rVV10 of a halide of Tl or Pb is typically about 10% too narrow.", "With spin–orbit coupling a gap in r²SCAN+rVV10 is usually too narrow, so it needn't be nearer the real one than the gap without."], "structure": {"cell": {"a": 7.79, "b": 8.837, "c": 14.04, "beta": 122.11}, "sites": [["Cs", "4e", 0.2127, 0.0874, 0.7535], ["Tl", "2a", 0, 0, 0], ["La", "2d", 0.5, 0, 0.5], ["Br", "4e", 0.1422, 0.1708, 0.458], ["Br", "4e", 0.2899, 0.708, 0.4541], ["Br", "4e", 0.3533, 0.0218, 0.2606]], "relaxed_in": "r²SCAN+rVV10", "starting_structure": "a calculated one from the Alexandria database"}, "values": {"filled_shells": {"Cs 5p": {"electrons_per_atom": 6.0, "centre_eV": -6.94, "lower_mark_eV": -7.0, "upper_mark_eV": -6.9}, "Tl 6s": {"electrons_per_atom": 1.9, "centre_eV": -3.23, "lower_mark_eV": -4.4, "upper_mark_eV": -0.2}, "Tl 6p": {"electrons_per_atom": 0.8, "centre_eV": null, "lower_mark_eV": null, "upper_mark_eV": -1.4}, "La 5d": {"electrons_per_atom": 1.6, "centre_eV": null, "lower_mark_eV": null, "upper_mark_eV": -1.4}, "La 4f": {"electrons_per_atom": 0.2, "centre_eV": -1.12, "lower_mark_eV": -1.6, "upper_mark_eV": -0.4}, "Br 4p": {"electrons_per_atom": 5.5, "centre_eV": -1.43, "lower_mark_eV": -2.3, "upper_mark_eV": -0.8}}, "shares_within_0.3_eV_of_the_valence_band_top_percent": {"Br 4p": 66, "Tl 6s": 27, "La 5d": 2, "La 4f": 1, "the rest": 3}, "shares_within_0.3_eV_of_the_conduction_band_bottom_percent": {"La 4f": 93, "Tl 6p": 2, "La 5d": 2, "Br 4p": 1, "the rest": 2}, "shares_of_the_highest_filled_state_percent": {"Br 4p": 67, "Tl 6s": 28, "La 4f": 2, "the rest": 2}, "shares_of_the_lowest_empty_state_percent": {"La 4f": 98, "Tl 6p": 1, "the rest": 1}}, "ground_state": {"method": "r²SCAN+rVV10", "program": "our DFT code", "energy_above_hull_meV_per_atom": 40, "magnetic_order": "none"}, "notes_on_the_results": {"notes": ["Part of Tl 6p lies far down, among the s bands, which pull its lower mark down to −13.6 eV, and can pull its centre too, which comes out at −4.12 eV, so neither is given as a value.", "Part of La 5d lies far down, among the s bands, which pull its lower mark down to −13.2 eV, and can pull its centre too, which comes out at −3.05 eV, so neither is given as a value.", "The highest energy at which Cs 5p holds most of the states is −6.87 eV, and the next band begins 2.45 eV above that."]}, "run_times": {"this_property": ["Our DFT code, r²SCAN+rVV10 single point with density of states (20 atoms, 36 k-points, 245-point k-mesh for the density of states): 1.7 min on 16 vCPUs (Intel Xeon)."]}}